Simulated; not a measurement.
{"formula": "Li3NpTi2Se6", "space_group": "C2/m", "property": "magnetic ground state among collinear orders", "method": {"name": "r²SCAN", "program": "dft", "known_error": "On compounds of Ce, Yb and the actinides in our tests, it told rightly whether a magnet has a net moment or is an antiferromagnet in 29 of 41, and gave moments to 30 of 43 that have no magnetic order."}, "notes": ["The moments are spins alone, and a site's is that within a sphere whose radius is about 0.4 of its atom's shortest bond.", "A label such as Se1 counts that element's sites, in the structure's order.", "The values with spin–orbit coupling rest on a further run, with no atom moved and the spins started along c. All the others leave it out. A small change in an actinide's spin doesn't show that the coupling matters little.", "The polarisation is averaged over about 0.1 eV.", "A partly filled 5f shell has several states in r²SCAN, and a calculation can end in one that is up to 0.1 eV per atom above the lowest, with another gap and another ranking of the magnetic orders.", "The moments on neptunium are the spins alone, without the orbital moment, which opposes the spin and is usually as large or larger. The real moments on neptunium, and their order, may be quite different, or they may vanish.", "r²SCAN can give a metal moments that are too large, or that the real one lacks, and can choose the wrong order."], "caution": "Some of these results are doubtful; see the notes after them.", "structure": {"cell": {"a": 6.729, "b": 11.617, "c": 6.802, "beta": 108.89}, "sites": [["Li", "2a", 0, 0, 0], ["Li", "4g", 0, 0.3353, 0], ["Np", "2d", 0, 0.5, 0.5], ["Ti", "4h", 0, 0.1676, 0.5], ["Se", "4i", 0.223, 0, 0.7425], ["Se", "8j", 0.2352, 0.1781, 0.2582]], "relaxed_in": "r²SCAN", "starting_structure": "a calculated one from the Alexandria database"}, "values": {"magnetic_order": "ferromagnetic", "kind_of_order_is_decided_in_this_method": false, "net_moment_μB_per_formula_unit": 6.0, "magnetisation_T": 0.28, "site_moments_μB": {"Np": 3.6, "Ti": 0.92, "Se1": -0.04, "Se2": -0.04}, "spin_polarisation_at_fermi_level_percent": 100, "whole_band_gap_of_the_insulating_spin_eV": 1.75, "with_spin_orbit": {"sizes_of_spin_moments_μB": {"Np": 3.37, "Ti": 0.96}, "net_spin_moment_μB_per_formula_unit": 5.88}, "without_it_on_the_same_k_points": {"sizes_of_spin_moments_μB": {"Np": 3.6, "Ti": 0.92}, "net_spin_moment_μB_per_formula_unit": 6.0}, "list_of_orders_from_another_structure_or_filling": [{"order": "spins opposed in none of the Ti–Ti pairs at 3.83 Å, none of the Np–Ti pairs at 3.84 Å, all of the Ti–Ti pairs at 6.78 Å and all of the Np–Np pairs at 6.81 Å", "energy_meV_per_magnetic_atom": -1.8}, {"order": "parallel spins", "energy_meV_per_magnetic_atom": 0}, {"order": "spins opposed in half of the Ti–Ti pairs at 3.83 Å, none of the Np–Ti pairs at 3.84 Å, all of the Ti–Ti pairs at 6.78 Å and half of the Np–Np pairs at 6.81 Å", "energy_meV_per_magnetic_atom": 17.7}, {"order": "spins opposed in all of the Ti–Ti pairs at 3.83 Å, all of the Np–Ti pairs at 3.84 Å, none of the Ti–Ti pairs at 6.78 Å and all of the Np–Np pairs at 6.81 Å", "energy_meV_per_magnetic_atom": 25}, {"order": "Np opposed to Ti (spins opposed in none of the Ti–Ti pairs at 3.83 Å, all of the Np–Ti pairs at 3.84 Å, none of the Ti–Ti pairs at 6.78 Å and none of the Np–Np pairs at 6.81 Å)", "energy_meV_per_magnetic_atom": 89}]}, "ground_state": {"method": "r²SCAN", "program": "dft", "energy_above_hull_meV_per_atom": 39}, "notes_on_the_results": {"notes": ["By their coarse meshes of k-points, the list's energies can be several meV off.", "The runs in the list of orders had another structure, spin state or filling of the orbitals than the ground state, so their energies don't measure the coupling of its spins.", "The magnetic order is undecided, since an order that lay near or below parallel spins in rougher runs has no final run on this structure. The values are for the lowest that has one.", "This is the lowest state found from 15 collinear starts. The list's distances and energies, per Np or Ti atom, are from rougher runs with fewer k-points, on the structure to which parallel spins first relaxed. With the two compared states relaxed and with the full k-points, the best other state (spins opposed in none of the Ti–Ti pairs at 3.83 Å, half of Np–Ti at 3.84 Å, all of Ti–Ti at 6.78 Å and all of Np–Np at 6.81 Å) lies 18.7 meV per Np or Ti atom higher. The list leaves out further states, from +19.7 up.", "Parallel spins gain 32 meV per Np or Ti atom in another structure, to which an opposed order led. Much of that gain may come from another filling of the f orbitals, and not from the atoms' moves.", "Another order, which lay 1.8 meV per Np or Ti atom below parallel spins in the rougher runs, has no final run on this state's structure. So their lead may be smaller.", "It is a half-metal, with its gap in the minority spin. r²SCAN puts the filled 5f levels of neptunium too high and the empty ones too low, which can close a gap, and then makes its magnetic order and spin polarisation unreliable.", "The ground state's bands, in r²SCAN, touch or overlap only slightly, and that functional can close a real gap.", "Spin–orbit coupling takes the ground state's density of states at the Fermi level from 0.19 to 0.30 per eV per atom."]}}